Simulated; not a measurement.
{"formula": "Dy2TmN3", "space_group": "P-3m1", "property": "refractive index and optical absorption", "method": {"name": "r²SCAN by independent particles, moved to HSE06's gap, without excitons, local fields, phonons or spin–orbit coupling", "program": "our DFT code", "known_error": "We have no test with 4f electrons held in the core, and in our tests on 54 other crystals with direct gaps over 1.2 eV, it missed the refractive index measured below the gap by 3% on average."}, "notes": ["The 4f electrons of Dy and Tm are held in the core, so every transition from or to them is missing, and the real crystal can absorb light below these onsets.", "The onsets share the error of HSE06's gap. In our tests on six semiconductors with 4f electrons in the core, HSE06's gap was narrower than the measured one, mostly an edge of absorption, by 0.35 eV on average and by up to 0.6.", "The remaining notes are on the crystal's structure and ground state.", "Dy and Tm are calculated as trivalent, with their 4f electrons held in the core, so those moments and levels are left out. Their PAW files are pslibrary's, regenerated with an added f projector that was set by agreement with VASP.", "Tm's empty 4f level may really lie below the conduction band, and narrow the gap."], "caution": "The crystal's structure or ground state is in some doubt; see the notes after the results.", "values": {"refractive_index_at_long_wavelengths": 3.03, "electronic_permittivity": 9.21, "refractive_index_at_589_nm": 2.97, "refractive_index_at_589_nm_by_polarisation": {"across c": 2.97, "along c": 2.96}, "birefringence_at_long_wavelengths": 0.003, "birefringence_at_589_nm": 0.009, "abbe_number": null, "onset_of_direct_absorption_at_1_per_μm_eV": 1.35, "onset_above_band_gap_eV": 0.46, "onset_of_direct_absorption_at_10_per_μm_eV": 1.43, "direct_absorption_at_589_nm_per_μm": 21, "efficiency_of_an_ideal_solar_cell_0.5_μm_thick_by_direct_absorption_percent": 18.8}, "structure": {"cell": {"a": 3.432, "c": 8.406}, "sites": [["Dy", "2d", "1/3", "2/3", 0.3315], ["Tm", "1a", 0, 0, 0], ["N", "1b", 0, 0, 0.5], ["N", "2d", "1/3", "2/3", 0.8372]], "relaxed_in": "r²SCAN", "starting_structure": "a calculated one from the Open Quantum Materials Database"}, "ground_state": {"method": "r²SCAN", "program": "our DFT code", "energy_above_hull_meV_per_atom": 5, "magnetic_order_without_4f_moments": "none"}, "notes_on_the_results": {"notes": ["Every transition is moved up by 0.55 eV, which makes the least direct gap 1.35 eV, as in HSE06. The band gap in HSE06 is 0.89 eV, and without phonons nothing is absorbed between the two.", "The transition across r²SCAN's least direct gap, at M, is allowed: its Kane energy 2|p|²/m is 3.55 eV, as a mean over polarisations. That is summed over the 2 transitions within about 0.03 eV of the lowest.", "Up to 8 eV, the mean ε₂, smoothed by 0.1 eV, has a peak of 6.1 at 1.7 eV.", "Light of 589 nm lies above the direct gap, so the index there is the real part of a complex one, which we haven't tested and which can change fast with the wavelength. The mean index doesn't rise from 656 nm to 486, where it is 3.12 and 2.76, so it has no Abbe number.", "Sunlight (AM1.5G) offers 52.1 mA/cm² above the band gap of 0.89 eV, of which a film 500 nm thick on a mirror, with no reflection at its front, absorbs 34.7 by direct transitions. With only the radiative loss of a perfect absorber with that gap, a film's efficiency would be 18.8%. With so indirect a gap a real film also absorbs with a phonon's help, as silicon does, and could be far more efficient.", "The remaining notes are on the crystal's structure and ground state.", "In r²SCAN, a gap as narrow as this crystal's is often half the real one, or less."]}, "run_times": {"this_property": ["Our DFT code, HSE06 single point with band energies (6 atoms, 243 k-points, bands at 3 k-points): 70 s on 16 vCPUs (Intel Xeon).", "Our DFT code, r²SCAN single point with independent-particle optics (6 atoms, 450 k-points, 58 bands, k·p interpolation between the k-points): 39 s on 4 vCPUs (Intel Xeon).", "Our DFT code, r²SCAN single point with independent-particle optics (6 atoms, 450 k-points, 1 k-point for the optics, 24 empty bands): 12 s on 4 vCPUs (Intel Xeon).", "Together these used 22 vCPU-minutes."]}}